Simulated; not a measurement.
{"formula": "SrMg11Pt", "space_group": "C2/m", "property": "relaxed structure and formation energy", "method": {"name": "r²SCAN", "program": "dft", "known_error": "On alloys and other crystals with few anions or none in our tests, it missed measured formation enthalpies by 0.05 eV per atom and volumes by 1.5% on average. Its competing phases and elements may have used any of our builds. Put on one zero, their energies agreed within 0.13 meV per atom in nine of ten, but about one magnetic run in fifty ended in another state."}, "notes": ["A learned potential took the relaxation's first steps, and DFT finished it. No distortion of lower symmetry was looked for, except any that an order of spins or orbitals brings, so the crystal may be unstable against one.", "The values with spin–orbit coupling rest on a further run, with no atom moved. All the others leave it out.", "The hull is built from a list of measured and predicted phases of these elements, in the same method. Most of those were relaxed by a learned potential and then loosely by DFT, which in a few left the potential's cell as it was.", "In our tests the cohesive energies of 22 transition metals missed by 0.4 eV per atom on average, and a compound carries its elements' errors in proportion.", "The states at the Fermi level are averaged over about 0.1 eV.", "A label such as Mg1 counts that element's sites, in the structure's order.", "The formation energy is relative to fcc Sr (ferromagnetic in r²SCAN, unlike the real metal; the moments lower that metal by about 8 meV per Sr atom), hcp Mg and fcc Pt.", "Our list of phases has no other structure of this formula, so none was compared."], "structure": {"cell": {"a": 5.733, "b": 14.449, "c": 7.731, "beta": 110.58}, "sites": [["Sr", "2a", 0, 0, 0], ["Mg", "2c", 0, 0, 0.5], ["Mg", "4e", 0.25, 0.25, 0], ["Mg", "8j", 0.0973, 0.3954, 0.2281], ["Mg", "8j", 0.1935, 0.1688, 0.3642], ["Pt", "2d", 0, 0.5, 0.5]], "relaxed_in": "r²SCAN", "before_relaxation": {"source": "a calculated one from the Alexandria database", "space_group": "C2/m", "cell": {"a": 5.689, "b": 14.521, "c": 7.805, "beta": 109.96}, "sites": [["Sr", "2a", 0, 0, 0], ["Mg", "2c", 0, 0, 0.5], ["Mg", "4e", 0.25, 0.25, 0], ["Mg", "8j", 0.0972, 0.3956, 0.227], ["Mg", "8j", 0.1907, 0.1694, 0.3634], ["Pt", "2d", 0, 0.5, 0.5]]}}, "values": {"formation_energy_eV_per_atom": -0.193, "energy_above_hull_meV_per_atom": 35, "cohesive_energy_eV_per_atom": 2.22, "band_gap_eV": 0.0, "states_at_fermi_level_per_eV_per_atom": 0.54, "unenhanced_sommerfeld_coefficient_mJ_per_K2_per_mol_of_atoms": 1.27, "density_g_per_cm3": 3.05, "volume_Å3_per_atom": 23.06, "magnetic_order": "none", "formation_energy_with_spin_orbit_eV_per_atom": -0.187, "band_gap_with_spin_orbit_eV": 0.0, "states_at_fermi_level_with_spin_orbit_per_eV_per_atom": 0.54, "dimensions_of_bonding": 3, "is_polar": false, "nearest_neighbours_Å": {"Mg–Pt": 2.8, "Mg–Mg": 2.87, "Sr–Mg": 3.59}, "neighbours": {"Sr": "18 Mg at 3.59 to 3.89 Å and 2 Pt at 3.92 Å", "Mg1": "2 Pt at 2.87 Å, 8 Mg (4 at 2.94 and 4 at 3.02 Å) and 2 Sr at 3.87 Å [icosahedron]", "Mg2": "10 Mg at 2.87 to 3.28 Å and 2 Sr at 3.89 Å [icosahedron]", "Mg3": "1 Pt at 2.80 Å, 9 Mg at 2.94 to 3.42 Å and 2 Sr at 3.59 and 3.69 Å [distorted icosahedron]", "Mg4": "1 Pt at 2.97 Å, 12 Mg at 3.01 to 3.71 Å and 1 Sr at 3.59 Å", "Pt": "10 Mg (4 at 2.80, 2 at 2.87 and 4 at 2.97 Å) and 2 Sr at 3.92 Å [icosahedron]"}, "lowest_mixture_of_other_formulas": [{"formula": "Sr2Mg17", "space_group": "P6_3/mmc", "share_of_atoms": 0.652, "formation_energy_eV_per_atom": -0.053, "structure_is_from": "the Materials Project"}, {"formula": "Mg3Pt", "space_group": "P6_3cm", "share_of_atoms": 0.308, "formation_energy_eV_per_atom": -0.62, "structure_is_from": "the Materials Project"}, {"formula": "Sr6Mg23", "space_group": "Fm-3m", "share_of_atoms": 0.04, "formation_energy_eV_per_atom": -0.082, "structure_is_from": "the Materials Project"}], "energy_above_that_mixture_meV_per_atom": 35}, "notes_on_the_results": {"notes": ["The relaxed crystal is itself among the listed phases, one from Alexandria.", "No moments survive from a start with parallel spins."]}, "run_times": {"relaxation_and_ground_state": ["The learned potential PET-MAD, first guess at the structure, which DFT may not use (13 atoms): 15 s on 4 vCPUs (Intel Xeon).", "r²SCAN single point, 2 runs (13 atoms): 14 s (120 k-points, light settings) and 20 s (36 k-points, spin-polarised) on 4 vCPUs (AMD EPYC).", "r²SCAN single point, 2 runs (13 atoms): 10 s (120 k-points, spin-polarised, light settings) and 15 s (375 k-points) on 16 vCPUs (AMD EPYC).", "r²SCAN relaxation (13 atoms, 160 k-points, 4 steps): 14 s on 16 vCPUs (AMD EPYC).", "r²SCAN single point with band energies (13 atoms, 192 k-points, bands at 243 k-points): 13 s on 16 vCPUs (AMD EPYC).", "r²SCAN single point with density of states (13 atoms, 80 k-points, 640-point k-mesh for the density of states): 15 s on 16 vCPUs (AMD EPYC).", "r²SCAN+SOC single point with density of states (13 atoms, 80 k-points, 640-point k-mesh for the density of states): 47 s on 16 vCPUs (AMD EPYC).", "Together these used 34 vCPU-minutes."]}}